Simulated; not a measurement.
{"formula": "NiPd8Ag2", "space_group": "C2/m", "property": "plasma frequency and Fermi velocity", "method": {"name": "r²SCAN", "program": "The DFT code and BoltzTraP2 26.3.1", "known_error": "In our tests on 28 metals, its plasma frequencies missed the measured ones by 13% in the median and were mostly too high, most of all in the magnets Fe and FeSn, at 1.7 and 2.6 times the measured."}, "notes": ["BoltzTraP2 interpolated the bands from 7352 irreducible k-points. The sums over the Fermi surface are at 300 K, without spin–orbit coupling. The plasma frequency is Drude's, unscreened. All electrons are taken to have one mean free path λ, which isn't calculated. Correlations that make electrons heavier are left out.", "These are the figures of the magnetic order that is given, and can change much with that order.", "The remaining notes are on the crystal's structure and ground state.", "r²SCAN can give a metal moments that are too large, or that the real one lacks, and can choose the wrong order."], "values": {"plasma_frequency_eV": 4.31, "rms_fermi_velocity_1e5_m_per_s": 3.61, "resistivity_times_mean_free_path_1e-16_ohm_m2": 13.1, "lowest_plasma_frequency_eV": 4.09, "highest_plasma_frequency_eV": 4.44, "resistivity_times_mean_free_path_along_best_axis_1e-16_ohm_m2": 12.0, "resistivity_times_mean_free_path_along_worst_axis_1e-16_ohm_m2": 14.0, "spin_polarisation_of_current_percent": 48}, "structure": {"cell": {"a": 14.15, "b": 3.916, "c": 6.21, "beta": 105.75}, "sites": [["Ni", "2a", 0, 0, 0], ["Pd", "4i", 0.0867, 0, 0.4394], ["Pd", "4i", 0.1786, 0, 0.9076], ["Pd", "4i", 0.3695, 0, 0.8299], ["Pd", "4i", 0.4557, 0, 0.272], ["Ag", "4i", 0.2735, 0, 0.3631]], "relaxed_in": "r²SCAN", "starting_structure": "a calculated one from the Alexandria database"}, "ground_state": {"method": "r²SCAN", "program": "dft", "energy_above_hull_meV_per_atom": 23, "magnetic_order": "ferromagnetic"}, "notes_on_the_results": {"notes": ["The plasma frequency is 4.44 eV at 19° from [101], 4.38 along b and 4.09 at 24° from [10−1], with a root mean square of 4.31.", "The resistivity times λ is 12.0 × 10⁻¹⁶ Ω m² along b, 13.6 at 22° from the normal to the ab plane and 14.0 along [10−1], with a harmonic mean of 13.1.", "The mean plasma frequency is 3.71 eV for the majority spin and 2.19 eV for the minority spin, which add in squares. In these sums the two spins have 0.23 and 0.59 states per eV and atom, with root-mean-square velocities of 5.82 and 2.17 × 10⁵ m/s. With one relaxation time, the current's spin polarisation is 48%, in favour of the majority spin."]}, "run_times": {"this_property": ["r²SCAN single point with band energies, 37 runs (11 atoms, 640 k-points, spin-polarised): from 44 s (bands at 368 k-points) to 3.4 min (bands at 342 k-points) on 16 vCPUs, summing to 46 min.", "BoltzTraP2, band interpolation and Boltzmann transport, 4 runs (11 atoms): from 16 s (18 bands, 128 irreducible k-points) to 60 s (18 bands, 2,740 irreducible k-points) on 4 vCPUs (AMD EPYC), summing to 2.1 min.", "BoltzTraP2, band interpolation and Boltzmann transport (11 atoms, 18 bands, 7,352 irreducible k-points): 2.9 min on 32 vCPUs (AMD EPYC).", "Together these used 14 vCPU-hours."]}}